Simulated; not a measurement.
{"formula": "NaLaP4O12", "space_group": "P2_1/c", "property": "elastic stiffness", "method": {"name": "r²SCAN, from the stresses under strains of about 1% with the atoms relaxed, at 0 K", "program": "dft", "known_error": "In our tests of r²SCAN on semiconductors and insulators without moments, the bulk modulus was typically 6% from the measured one (167 crystals), and the shear modulus 4%, mostly too high (57)."}, "notes": ["The constants are the independent ones, in Voigt's notation, with x along a and y in the plane of a and b.", "The first three moduli are a polycrystal's, as Hill's means of Reuss's and Voigt's bounds, and they give the sound speeds and the Debye temperature. The hydrostatic bulk modulus is a single crystal's, in the limit of zero pressure. The minimum conductivity is Cahill's estimate of what vibrations alone would carry in the same solid fully disordered, at high temperature, and isn't the crystal's.", "An elastically stable crystal can still have unstable vibrations.", "The remaining notes are on the crystal's structure and ground state.", "The gap in r²SCAN is typically 20 to 30% too narrow, by our tests."], "structure": {"cell": {"a": 7.26, "b": 13.192, "c": 12.39, "beta": 125.45}, "sites": [["Na", "4e", 0.0664, 0.22, 0.0666], ["La", "4e", 0.4613, 0.2164, 0.9758], ["P", "4e", 0.005, 0.5988, 0.258], ["P", "4e", 0.1205, 0.6146, 0.735], ["P", "4e", 0.3355, 0.628, 0.1931], ["P", "4e", 0.4207, 0.0884, 0.6945], ["O", "4e", 0.0782, 0.5146, 0.7887], ["O", "4e", 0.082, 0.1437, 0.8985], ["O", "4e", 0.0953, 0.6216, 0.1703], ["O", "4e", 0.187, 0.6047, 0.4032], ["O", "4e", 0.1981, 0.164, 0.2914], ["O", "4e", 0.2133, 0.6901, 0.8436], ["O", "4e", 0.3095, 0.5795, 0.7149], ["O", "4e", 0.3107, 0.7102, 0.1029], ["O", "4e", 0.3372, 0.1599, 0.582], ["O", "4e", 0.3451, 0.523, 0.1316], ["O", "4e", 0.3514, 0.1075, 0.7848], ["O", "4e", 0.4792, 0.1333, 0.1629]], "relaxed_in": "r²SCAN", "starting_structure": "a calculated one from the Materials Project"}, "values": {"bulk_modulus_GPa": 46.6, "shear_modulus_GPa": 31.2, "young_modulus_GPa": 76.5, "poisson_ratio": 0.23, "elastically_stable": true, "elastic_constants_GPa": {"C11": 106, "C12": 26.8, "C13": 27.6, "C22": 90.8, "C23": 14.2, "C33": 90.1, "C44": 22.5, "C55": 27.1, "C66": 37.5, "C15": 1.8, "C25": 0.3, "C35": 2.8, "C46": -2.5}, "density_g_per_cm3": 3.28, "hydrostatic_bulk_modulus_GPa": 46.1, "bulk_modulus_bounds_GPa": [46.1, 47.1], "shear_modulus_bounds_GPa": [30.4, 31.9], "universal_anisotropy_index": 0.27, "bulk_over_shear_modulus": 1.5, "young_moduli_along_x_y_z_GPa": [91.3, 83.4, 82.1], "linear_compressibilities_along_x_y_z_per_TPa": [5.27, 8.17, 8.24], "longitudinal_sound_speed_km_per_s": 5.18, "transverse_sound_speed_km_per_s": 3.08, "mean_sound_speed_km_per_s": 3.41, "debye_temperature_K": 427, "minimum_lattice_thermal_conductivity_W_per_m_K": 1.1}, "ground_state": {"method": "r²SCAN", "program": "dft", "energy_above_hull_meV_per_atom": 0, "magnetic_order": "none"}, "run_times": {"this_property": ["r²SCAN relaxation in a fixed cell for the elastic constants, 9 runs (72 atoms, 24 k-points): from 75 s to 4.2 min (both of those: 7 steps) on 16 vCPUs (Intel Xeon), summing to 25 min."]}}